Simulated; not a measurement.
{"series": "H in place of O, in a stack of amorphous Al₂O₃ between TiN(001) electrodes with 5.2 more O per nm², by its depth", "what_changes": "its depth", "about": "These values are gathered from the members' own records, and the series may have further members that aren't given here. A pair of members is compared in the methods that have both. The methods disagree on it if two put it in opposite orders, each by more than any stated margin, and it's otherwise too close to tell if one is within that margin. Signs are counted likewise. A percentage is null where the mean size is within the margin. Agreement between methods doesn't show that they're right.", "quantities": [{"quantity": "the formation energy at the electrode's Fermi level, with atoms from their elements, in eV", "methods_and_checks": ["Plane-wave PAW DFT, with waves that fade out about a cutoff of 510 eV and end at 561, a shifted 2×2×1 k-mesh and 0.2 eV of Gaussian smearing, extrapolated to none. The meta-GGA r²SCAN relaxed all the atoms, and so did the screened hybrid HSE06 for a defect that was put over 3.5 Å into the oxide. The other values, with the meta-GGA LAK's and the GGA PBEsol's, are single points on r²SCAN's structures. Each functional's last run had a search for lower electronic states, and a free spin unless a note says otherwise. A hybrid gives the oxide the widest gap of these, and is the least suited to the metal. Against 10 measured barriers for electrons, in stacks with stoichiometric interfaces, HSE06 was 1.34 eV off on average (42% of their size), mostly too low. That failed our check, as it did no better between like cases than predicting no change. Against 8 measured barriers for electrons, in stacks with oxidised interfaces, HSE06 was 0.80 eV off on average (25% of their size), mostly too low. That failed our check, as it did no better between like cases than predicting no change. A defect's shift of the barrier had the measured sign in 9 of 9 cases in HSE06, as a median over sites, though 7 of those medians were under 0.1 eV. No formation energy or size of a shift was checked. The members also differ in their sites' own bonding. The cell is neutral, so any charge on the defect comes from the electrodes, whose Fermi level sets it. Every value is for this cell's 8.6 × 10¹³ defects per cm², with no correction to a lone defect. Inside the oxide that density favours smaller charges, lowers a positive defect's levels and raises a negative one's. No value has vibrations or temperature. "], "members": [{"member": "1.8 Å from the electrode's outer plane at interface 1, where O302 had two Al and one Ti", "HSE06": 4.52, "LAK": 4.8, "r²SCAN": 4.72, "PBEsol": 4.37}, {"member": "8.8 Å from the electrode's outer plane at interface 1, in the amorphous Al₂O₃, where O288 had three Al", "note": "Its charge state is +1 in HSE06, LAK and r²SCAN. In r²SCAN Al287 has left its site, 9.0 Å from the electrode's outer plane at interface 1, in the amorphous Al₂O₃, for a place 1.7 Å away and 8.0 Å from the electrode's outer plane at interface 1, in the amorphous Al₂O₃. So the values are of the defect together with that rearrangement. In HSE06 and r²SCAN the bonding also changed over 5 Å from the defect (Al148–O290, O232–Al262, Al257–O310 and Al280–O297), which is particular to this model, and the bands' shifts include that dipole. By a continuum model that is good to about a factor of two, with a charge of +1 its periodic copies raise the formation energy by roughly 0.1 eV, against a lone defect's between the same electrodes."}]}]}